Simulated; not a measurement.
{"formula": "MgRh3", "space_group": "I4/mmm", "property": "relaxed structure and formation energy", "method": {"name": "r²SCAN", "program": "dft", "known_error": "On alloys and other crystals with few anions or none in our tests, it missed measured formation enthalpies by 0.05 eV per atom and volumes by 1.5% on average. Its competing phases and elements may have used any of our builds. Put on one zero, their energies agreed within 0.13 meV per atom in nine of ten, but about one magnetic run in fifty ended in another state."}, "notes": ["A learned potential took the relaxation's first steps, and DFT finished it. No distortion of lower symmetry was looked for, except any that an order of spins or orbitals brings, so the crystal may be unstable against one.", "The hull is built from a list of measured and predicted phases of these elements, in the same method. Most of those were relaxed by a learned potential and then loosely by DFT, which in a few left the potential's cell as it was.", "In our tests the cohesive energies of 22 transition metals missed by 0.4 eV per atom on average, and a compound carries its elements' errors in proportion.", "The states at the Fermi level are averaged over about 0.1 eV.", "A label such as Rh1 counts that element's sites, in the structure's order.", "The formation energy is relative to hcp Mg and fcc Rh."], "structure": {"cell": {"a": 3.836, "c": 7.693}, "sites": [["Mg", "2a", 0, 0, 0], ["Rh", "2b", 0, 0, 0.5], ["Rh", "4d", 0, 0.5, 0.25]], "relaxed_in": "r²SCAN", "before_relaxation": {"source": "a calculated one from the Alexandria database", "space_group": "I4/mmm", "cell": {"a": 3.875, "c": 7.773}, "sites": [["Mg", "2a", 0, 0, 0], ["Rh", "2b", 0, 0, 0.5], ["Rh", "4d", 0, 0.5, 0.25]]}}, "values": {"formation_energy_eV_per_atom": -0.23, "energy_above_hull_meV_per_atom": 37, "cohesive_energy_eV_per_atom": 4.74, "band_gap_eV": 0.0, "states_at_fermi_level_per_eV_per_atom": 0.71, "unenhanced_sommerfeld_coefficient_mJ_per_K2_per_mol_of_atoms": 1.66, "density_g_per_cm3": 9.77, "volume_Å3_per_atom": 14.15, "magnetic_order": "none", "dimensions_of_bonding": 3, "is_polar": false, "nearest_neighbours_Å": {"Mg–Rh": 2.71, "Rh–Rh": 2.71}, "neighbours": {"Mg": "12 Rh (4 at 2.71 and 8 at 2.72 Å) [cuboctahedron]", "Rh1": "4 Mg at 2.71 Å and 8 Rh at 2.72 Å [cuboctahedron]", "Rh2": "8 Rh (4 at 2.71 and 4 at 2.72 Å) and 4 Mg at 2.72 Å [cuboctahedron]"}, "shortest_distances_of_other_pairs_Å": {"Mg–Mg": 3.84}, "lowest_mixture_of_other_formulas": [{"formula": "MgRh7", "space_group": "Fm-3m", "share_of_atoms": 0.667, "formation_energy_eV_per_atom": -0.15, "structure_is_from": "Alexandria"}, {"formula": "MgRh", "space_group": "Pm-3m", "share_of_atoms": 0.333, "formation_energy_eV_per_atom": -0.467, "structure_is_from": "the Materials Project"}], "energy_above_that_mixture_meV_per_atom": 26}, "notes_on_the_results": {"notes": ["The crystal lies 37 meV per atom above another structure of this formula, one from the Materials Project in space group Imm2. That structure has a formation energy of −0.267 eV per atom and 14.1 Å³ per atom, and is listed with 4 atoms in its primitive cell. On its own mesh of k-points, that structure's gap is zero in r²SCAN.", "The relaxed crystal is itself among the listed phases, one built by analogy.", "No lower state came from starting with parallel spins."]}, "run_times": {"relaxation_and_ground_state": ["The learned potential PET-MAD, first guess at the structure, which DFT may not use (4 atoms): 11 s on 4 vCPUs (AMD EPYC).", "r²SCAN single point, 4 runs (4 atoms): from 5 s (600 k-points, light settings) to 8 s (600 k-points, spin-polarised, light settings) on 4 vCPUs (Intel Xeon), summing to 28 s.", "r²SCAN relaxation (4 atoms, 800 k-points, 6 steps): 12 s on 4 vCPUs (Intel Xeon).", "r²SCAN relaxation (4 atoms, 3,456 k-points, 5 steps): 7 s on 16 vCPUs (AMD EPYC).", "r²SCAN single point with band energies (4 atoms, 800 k-points, bands at 301 k-points): 21 s on 4 vCPUs (Intel Xeon).", "Together these used 6.7 vCPU-minutes."]}}